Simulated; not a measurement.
{"formula": "Ag9InGa2", "space_group": "P4/mmm", "property": "orbital make-up of the electronic states", "method": {"name": "r²SCAN, with Löwdin's projections of the states", "program": "our DFT code", "known_error": "In our tests on 61 crystals, our DFT code and VASP agreed within 0.05 eV on a centre and 1 point on a share nine times in ten, but another choice of orbitals often changes a share by 10 to 60% of itself, and typically moves a centre by 0.1 eV, or by 0.3 for an early metal's d and 0.7 for a metal's p."}, "notes": ["Our DFT code projects the states on free atoms' orbitals, made orthogonal by Löwdin's method, and our own script averages over energy, so counts and shares are approximate.", "A shell's centre is the mean energy of the middle 80% of its filled states, over all its element's atoms, and its marks are the means around their 10% and 90% points. Its count includes its share of the bonds, so a formally empty shell has one too.", "Energies are from the Fermi level, and states are counted down to −12 eV, or −17 for In 5s, In 5p, Ga 4s and Ga 4p. A shell may have gaps between its marks, so its centre is a mean and needn't be a level. Weight in a distant band can pull a mark far out, and the centre too.", "Densities of states are of both spins, and are converged to about 5%, except beside narrow peaks and in dips. Those at the Fermi level are averaged over about 0.1 eV, so beside a steep edge they take in its tail.", "The rest of the states lies in shells that aren't named, such as most elements' outer s, or in no orbital, as between the atoms. Most metals' empty p shells aren't projected on, so their neighbours' counts and shares take in part of that weight.", "These states are calculated without spin–orbit coupling, which would split In 5p."], "values": {"filled_shells": {"Ag 4d": {"electrons_per_atom": 9.8, "centre_eV": -5.12, "lower_mark_eV": -6.3, "upper_mark_eV": -3.8}, "In 5s": {"electrons_per_atom": 1.4, "centre_eV": -6.02, "lower_mark_eV": -8.4, "upper_mark_eV": -1.5}, "In 5p": {"electrons_per_atom": 2.5, "centre_eV": -3.42, "lower_mark_eV": -6.6, "upper_mark_eV": -0.5}, "Ga 4s": {"electrons_per_atom": 1.5, "centre_eV": -6.37, "lower_mark_eV": -8.7, "upper_mark_eV": -1.5}, "Ga 4p": {"electrons_per_atom": 2.5, "centre_eV": -3.34, "lower_mark_eV": -6.5, "upper_mark_eV": -0.4}}, "states_at_the_fermi_level_per_eV_per_atom": 0.31, "mean_states_per_eV_per_atom_in_ranges_from_the_fermi_level": {"−1.5 to 0 eV": 0.31, "−0.3 to 0 eV": 0.3, "0 to 0.3 eV": 0.3, "0 to 1.5 eV": 0.28}, "shares_at_the_fermi_level_percent": {"Ga 4p": 35, "In 5p": 15, "Ag 4d": 13, "Ga 4s": 6, "In 5s": 3, "the rest": 27}, "states_at_the_fermi_level_per_eV_per_atom_of_its_element": {"Ag 4d": 0.055, "In 5s": 0.13, "In 5p": 0.56, "Ga 4s": 0.12, "Ga 4p": 0.65}}, "structure": {"cell": {"a": 4.1, "c": 12.434}, "sites": [["Ag", "1a", 0, 0, 0], ["Ag", "2e", 0, 0.5, 0.5], ["Ag", "2g", 0, 0, 0.3373], ["Ag", "4i", 0, 0.5, 0.174], ["In", "1c", 0.5, 0.5, 0], ["Ga", "2h", 0.5, 0.5, 0.3362]], "relaxed_in": "r²SCAN", "starting_structure": "a calculated one from the Alexandria database"}, "ground_state": {"method": "r²SCAN", "program": "our DFT code", "energy_above_hull_meV_per_atom": 32, "magnetic_order": "none"}, "notes_on_the_results": {"notes": ["Within 1.5 eV of the Fermi level the density of states, per eV and atom and averaged over about 0.1 eV, is highest (0.35) at −0.85 eV. Within 1.5 eV of the Fermi level it is lowest (0.25) at the upper end of that range."]}, "run_times": {"this_property": ["Our DFT code, r²SCAN single point with density of states (12 atoms, 243 k-points, 1,536-point k-mesh for the density of states): 14 s on 16 vCPUs (AMD EPYC)."]}}